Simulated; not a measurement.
{"formula": "Ca2NiO3Br", "space_group": "P4/nmm", "property": "band gap", "method": {"name": "HSE06, without phonons or spin–orbit coupling", "program": "dft", "known_error": "In our tests HSE06 and r²SCAN disagreed on which magnets are half-metals, as on Co₂MnSi and Co₂FeSi, and we have no test of one spin's gap against measurement."}, "notes": ["HSE06 exaggerates a metal's splitting of the spins, and can make a half-metal of one that really has no such gap, or no moments.", "The calculation keeps the crystal's symmetry, so it could miss a gap that needs orbitals or charges to order, or atoms to pair.", "The remaining notes are on the crystal's structure and ground state.", "r²SCAN+U+rVV10 can choose the wrong magnetic order, or give one to a crystal that really has none."], "caution": "The crystal's structure or ground state is in some doubt; see the notes after the results.", "values": {"band_gap_eV": 0.0, "gap_of_one_spin_eV": 2.1, "sizes_of_the_largest_moments_within_atomic_spheres_μB": {"Ni": 0.91, "O": 0.13}}, "structure": {"origin_choice": 2, "cell": {"a": 3.731, "c": 14.834}, "sites": [["Ca", "2c", 0.25, 0.25, 0.0857], ["Ca", "2c", 0.25, 0.25, 0.3099], ["Ni", "2c", 0.25, 0.25, 0.8072], ["O", "2c", 0.25, 0.25, 0.9354], ["O", "4f", 0.75, 0.25, 0.2106], ["Br", "2c", 0.25, 0.25, 0.5953]], "relaxed_in": "r²SCAN+U+rVV10 (U = 2.4 eV on Ni)", "starting_structure": "a calculated one, made by putting other elements into a structure from the Materials Project or the Crystallography Open Database and relaxing it with the learned potential PET-OMat"}, "ground_state": {"method": "r²SCAN+U+rVV10", "program": "dft", "energy_above_hull_meV_per_atom": 41, "band_gap_eV": 0.0, "magnetic_order": "ferromagnetic", "kind_of_order_is_decided_in_this_method": false}, "notes_on_the_results": {"notes": ["The valence and conduction bands overlap, by at least 0.21 eV.", "It is a half-metal in HSE06: the minority spin has a gap of 2.10 eV, with the Fermi level about 0.1 eV above the gap's lower edge.", "In r²SCAN+U+rVV10 it is a half-metal too.", "The remaining notes are on the crystal's structure and ground state.", "The magnetic order is undecided, since the lowest states are too close to rank with confidence.", "The Ni ions lie on a symmetry axis and, by a rough count from the net moment, may have their d level partly filled, and no run started from a Jahn–Teller distortion that alternates from ion to ion. So r²SCAN+U+rVV10 could have missed a gap that needs such a distortion, or an order of the orbitals or charges.", "The crystal comes out as a metal with its U, which suits insulators: a U favours moments, and an order of charges or orbitals that would open a gap can be missed."]}, "run_times": {"this_property": ["HSE06 single point with band energies, 2 runs (14 atoms, 98 k-points, bands at 3 k-points, spin-polarised): 76 to 91 s each on 16 vCPUs.", "PBEsol+U single point, 2 runs (14 atoms, 16 k-points, spin-polarised): 10 to 18 s each on 4 vCPUs.", "PBEsol+U search for the lowest filling of the orbitals (14 atoms, 16 k-points, spin-polarised, light settings): 24 s on 4 vCPUs (Intel Xeon Platinum 8375C).", "Together these used 48 vCPU-minutes."]}}